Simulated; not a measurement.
{"formula": "YScCo2Ga", "space_group": "Imm2", "property": "Bader charges", "method": {"name": "r²SCAN, with Bader's analysis of the density", "program": "our DFT code", "known_error": "In our tests on over 100 crystals, our DFT code's and VASP's mean charges of an element differed by 0.01 e in the median, and by about 0.3 e at most, in perchlorates, where our DFT code's match a calculation with all the electrons."}, "notes": ["A Bader charge is not an oxidation state: in a salt it's usually smaller, and in an alloy it also counts how the atoms share the space.", "Our own script averages the atoms' charges, and gives any maximum of the density on a bond between two like atoms of a non-metal or metalloid to those atoms.", "Electrons between the atoms, as in an electride, count as an atom's unless the density has a maximum there.", "The remaining notes are on the crystal's structure and ground state.", "r²SCAN puts the magnetic metals Cr, Fe and Co too low in energy beside many of their compounds, so one that has been made can seem unstable, most of all where that element is among its competing phases.", "r²SCAN can give a metal moments that are too large, or that the real one lacks, and can choose the wrong order."], "values": {"mean_charges_e": {"Y": 1.5, "Sc": 1.48, "Co": -1.14, "Ga": -0.71}, "mean_basin_volumes_Å3": {"Y": 15.3, "Sc": 12.1, "Co": 19.1, "Ga": 20.1}}, "structure": {"cell": {"a": 4.078, "b": 5.2, "c": 8.08}, "sites": [["Y", "2a", 0, 0, 0], ["Sc", "2a", 0, 0, 0.4105], ["Co", "4d", 0, 0.2827, 0.7079], ["Ga", "2b", 0, 0.5, 0.2043]], "relaxed_in": "r²SCAN", "starting_structure": "a calculated one from the Open Quantum Materials Database"}, "ground_state": {"method": "r²SCAN", "program": "our DFT code", "energy_above_hull_meV_per_atom": 137, "magnetic_order": "antiferromagnetic"}, "run_times": {"this_property": ["Our DFT code, r²SCAN single point with Bader charges (10 atoms, 576 k-points, spin-polarised): 74 s on 16 vCPUs (AMD EPYC)."]}}